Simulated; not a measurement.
{"title": "Co-reactant's ligand exchange, on α-cristobalite SiO₂(101) with 4.9 single silanols per nm²: first InMe₃ binds at O–H and loses Me as CH₄; and in this step H₂O replaces the grafted group's Me with OH, releasing CH₄, helped by one H₂O from the gas, which passes the proton on", "sort": "co-reactant's ligand exchange", "process": "Steps of this sort occur in a co-reactant's half-cycle of atomic layer deposition. These molecules and this surface are one of many combinations that were calculated for comparison, and need not be a working process.", "equation": "O–InMe₂* + H₂O + H₂O → O–InMe(OH)* + CH₄ + H₂O", "notation": "A star marks what is bound to the surface. The atoms before a grafted atom count the surface's hydrogens that its ligands have taken, and it may be bonded to more. Me is methyl. Energies from the gas include the helping molecule's own adsorption.", "surface": "α-cristobalite SiO₂(101) with 4.9 single silanols per nm², carrying the product of O–H* + InMe₃ → O–InMe₂* + CH₄. Its In atom is bonded to one O and one OH of the face's own", "molecules": ["InMe₃, trimethylindium (TMIn)", "H₂O, water", "CH₄, methane"], "series": [{"series": "on α-cristobalite SiO₂(101) with 4.9 single silanols per nm²: first MMe₃ binds at O–H and loses Me as CH₄; and in this step H₂O replaces the grafted group's Me with OH, releasing CH₄, helped by one H₂O from the gas, which passes the proton on", "what_changes": "the central atom M", "here": "In"}, {"series": "on α-cristobalite SiO₂(101) with 4.9 single silanols per nm²: first InL₃ binds at O–H and loses L as HL; and in this step H₂O replaces the grafted group's L with OH, releasing HL, helped by one H₂O from the gas, which passes the proton on", "what_changes": "the ligand L", "here": "Me"}, {"series": "on α-cristobalite SiO₂(101) with 4.9 single silanols per nm²: first a precursor of In binds at O–H and loses Me as CH₄; and in this step H₂O replaces the grafted group's Me with OH, releasing CH₄, helped by one H₂O from the gas, which passes the proton on", "what_changes": "the rest of the precursor", "here": "InMe₃"}, {"series": "on α-cristobalite SiO₂(101) with 4.9 single silanols per nm²: first InMe₃ binds at O–H and loses Me as CH₄; and in this step H₂O replaces the grafted group's Me with OH, releasing CH₄, with or without a helper, whose own adsorption counts in energies from the gas", "what_changes": "the helping molecule", "here": "one H₂O from the gas, which passes the proton on"}], "method": {"slab": "The slab was cut from the bulk crystal, with two sheets of tetrahedra. Its lowest layers are held at the bulk's places, and their cut bonds are capped with H. Its top was annealed with the learned potential PET-MAD-S 1.6, and r²SCAN+rVV10 then chose among several forms. The cell has r²SCAN+rVV10's own lattice constants. For this record DFT relaxed all but the 40 held atoms of the slab's 120 (InSi₃₂C₂H₂₁O₆₄), in a periodic cell of 12.86 by 12.86 Å at 99° (1.63 nm²) that is 25 Å high.", "dft": "Plane-wave PAW DFT in our DFT code, with a cutoff of 540 eV (around which the plane waves fade out), the Γ point alone, Gaussian smearing of 0.01 eV and a dipole correction. Each gas is one molecule in a box, at the same cutoff. Structures were converged on r²SCAN+rVV10's own forces, to 0.03 eV/Å unless a doubt says otherwise, by our optimiser, in which a learned potential only chooses the next point. Each energy is then a single point with a search for lower electronic states, magnetic ones included. The values in HSE06-D3(BJ), rev-vdW-DF2, RPBE and ωB97M-V are such single points on r²SCAN+rVV10's structures, and not those methods' own minima or saddles. RPBE has no dispersion term, so can put a state that dispersion binds, as it does a large adsorbed molecule, far too high.", "search": "Paths were searched with the potential PET-MAD (PET-MAD-S 1.6, learned from r²SCAN without spin), with D3(BJ) added. From 2 choices of reacting atoms it relaxed 288 poses with the bonds half made, tried to climb from 34 of them to saddles, and drove the bonds from 20 other starts, and found 49 paths, repeats included. A second learned potential made 192 further searches for saddles and relaxed 200 poses of the adsorbed gas. 10 of the lowest paths were then tried in DFT. The record gives one that runs downhill from the gas if there is one, and otherwise the lowest, preferring those without side reactions. Each saddle has a negative curvature in DFT, and was followed down on both sides. A lower path, or another reaction altogether, may exist. Any barrier between the gas and the path's start wasn't searched for in DFT. For the adsorbed gas, DFT also began from a like step's form, with this step's elements put in and relaxed on a learned potential.", "clusters": "A value “on a cluster” is the slab's in ωB97M-V, plus the named method's less ωB97M-V's on C2H15InO4Si, which is cut from each structure around the reacting atoms, with H on its 4 cut bonds. A gas is its own cluster. Those runs are our DFT code's, all-electron and scalar-relativistic, with the functionals in x2c-TZVPPall with added diffuse functions, and with no counterpoise correction. CCSD(T) is on restricted Hartree–Fock orbitals, with a frozen core and frozen natural orbitals, in x2c-TZVPPall, and MP2 adds the step to x2c-QZVPPall with diffuse functions, without extrapolating. Whatever the cluster leaves out, such as most of a molecule's binding by dispersion, stays the hybrid's. As a test of the cut, the change from r²SCAN+rVV10 to ωB97M-V in the barrier differs by 0.08 eV between cluster and slab, or 6% of that value.", "zero_point_terms": "They are harmonic, from the vibrations of 18 atoms at and around the reacting bonds, with all the others held. Each is for r²SCAN+rVV10's own states, and needn't suit a method whose value is between others.", "warnings": "The optimiser's points go through the program's interface for dynamics, which can warn of a trajectory's energy whenever the search jumps to an unrelated structure. A real change of electronic state at a given structure shows against its single point, and is then listed as a doubt."}, "known_errors": ["This sort of step missed our check against measurements. Against 4 measured apparent activation energies, of silanes with silica's OH and of water with Al–CH₃, with zero-point terms added, r²SCAN+rVV10 was off by 0.27 eV on average (31% of their mean size), and too low in 2. On the same structures the error was 0.26 eV (30%) in HSE06-D3(BJ), 0.28 eV (33%) in rev-vdW-DF2, 0.48 eV (56%) in RPBE. Of 5 differences over 0.3 eV between those cases, r²SCAN+rVV10 had the right sign in 3, and was off by 0.45 eV (55%) on average. One reference was measured in supercritical CO₂, and one is our slope through two measured rates. No barrier of a metal precursor, or on a nitride, was checked. As a rough test of energies, one molecule's ligand exchanges in r²SCAN+rVV10 released this share of a whole cycle's measured heat, which includes the film's condensation: 72% for Al₂O₃.", "In 97 random steps of this kind, searched with one potential, a second search with twice the tries found a path more than 0.1 eV lower, or one with no barrier, in 16, where barriers averaged 0.9 eV. Three slower ones hadn't ended, and neither search can find a mechanism that wasn't among its routes.", "On our structures, mostly of non-metals, VASP's single points repeated 133 of r²SCAN+rVV10's barriers to 0.008 eV on average (1% of their mean size), and 159 reaction energies to 0.012 eV (1%). A finer k-mesh moved such values by under 0.01 eV on average (under 1%), and by 0.17 eV at most.", "Energies are electronic ones, extrapolated to no smearing, with no zero-point, thermal or entropy terms and no spin–orbit coupling. They hold for this slab and coverage, and the slab's size wasn't varied for this case."], "reacting_bonds": {"site_and_mechanism": "at the grafted In, with H₂O passing the proton on", "bonds_to_form": ["H122–O124", "H125–C117", "In112–O121"], "bonds_to_break": ["O124–H125", "O121–H122", "In112–C117"]}, "outcome": "One saddle was found on the path.", "values": [{"quantity": "barrier", "definition": "The energy of the saddle less that of the adsorbed complex. The path itself starts 0.30 eV above the latter, and no barrier between those two was calculated.", "eV": {"r²SCAN+rVV10": 1.33, "CCSD(T) on a cluster": 1.57, "HSE06-D3(BJ)": 1.42, "rev-vdW-DF2": 1.32, "RPBE": 1.29, "ωB97M-V": 1.51}, "agreement": "The slab's 4 methods with dispersion span 0.19 eV, or 14% of r²SCAN+rVV10's value.", "zero_point_term_to_add_eV": {"r²SCAN+rVV10": -0.17}}, {"quantity": "saddle's energy from the gas", "definition": "The energy of the saddle less that of the reactants apart. It's negative where the saddle lies below the gas's level.", "eV": {"r²SCAN+rVV10": -0.22, "CCSD(T) on a cluster": 0.18, "HSE06-D3(BJ)": -0.08, "rev-vdW-DF2": -0.11, "RPBE": 0.43, "ωB97M-V": 0.11}, "agreement": "The slab's 4 methods with dispersion disagree on the sign, and span 0.33 eV, or 150% of r²SCAN+rVV10's value. RPBE, without dispersion, has the opposite sign to r²SCAN+rVV10. CCSD(T) on a cluster has the opposite sign to r²SCAN+rVV10.", "zero_point_term_to_add_eV": {"r²SCAN+rVV10": 0.06}}, {"quantity": "reverse barrier", "definition": "The energy of the saddle less that of the path's end.", "eV": {"r²SCAN+rVV10": 1.83, "CCSD(T) on a cluster": 2.05, "HSE06-D3(BJ)": 1.83, "rev-vdW-DF2": 1.72, "RPBE": 1.73, "ωB97M-V": 1.97}, "agreement": "The slab's 4 methods with dispersion span 0.25 eV, or 14% of r²SCAN+rVV10's value.", "zero_point_term_to_add_eV": {"r²SCAN+rVV10": -0.13}}, {"quantity": "adsorption energy", "definition": "The energy of the adsorbed complex less that of the reactants apart. It's negative where the gas binds. The value includes a change of the surface's own, in which O104–In112 parted. Only places near the reacting sites were searched.", "eV": {"r²SCAN+rVV10": -1.56, "CCSD(T) on a cluster": -1.38, "HSE06-D3(BJ)": -1.5, "rev-vdW-DF2": -1.43, "RPBE": -0.86, "ωB97M-V": -1.4}, "agreement": "The slab's 4 methods with dispersion agree on the sign, and span 0.16 eV, or 10% of r²SCAN+rVV10's value. RPBE, without dispersion, has the same sign as r²SCAN+rVV10.", "zero_point_term_to_add_eV": {"r²SCAN+rVV10": 0.24}}, {"quantity": "reaction energy", "definition": "The energy of the products apart less that of the reactants apart. It's negative where the step releases energy. The surface after was relaxed from this path's end, and may not be in its lowest form.", "eV": {"r²SCAN+rVV10": -0.79, "CCSD(T) on a cluster": -0.71, "HSE06-D3(BJ)": -0.71, "rev-vdW-DF2": -0.71, "RPBE": -0.87, "ωB97M-V": -0.69}, "agreement": "The slab's 4 methods with dispersion agree on the sign, and span 0.10 eV, or 13% of r²SCAN+rVV10's value. RPBE, without dispersion, has the same sign as r²SCAN+rVV10.", "zero_point_term_to_add_eV": {"r²SCAN+rVV10": 0.02}}, {"quantity": "reaction energy to the lowest product found", "definition": "The same equation's energy, to the lowest product of a separate search over sites and conformers, which a learned potential proposed and DFT relaxed. No path to that product was calculated. This case's series take this value. Its route or site, before it relaxed: at the grafted In, with H₂O passing the proton on. In it In112 is bonded to O98, O121, C113 and O104; O121 is bonded to H123 and In112.", "eV": {"r²SCAN+rVV10": -0.97, "HSE06-D3(BJ)": -0.87, "rev-vdW-DF2": -0.89, "RPBE": -0.98, "ωB97M-V": -0.87}, "agreement": "The slab's 4 methods with dispersion agree on the sign, and span 0.10 eV, or 10% of r²SCAN+rVV10's value. RPBE, without dispersion, has the same sign as r²SCAN+rVV10."}, {"quantity": "reaction energy before anything leaves", "definition": "The energy of the path's end less that of the reactants apart.", "eV": {"r²SCAN+rVV10": -2.06, "CCSD(T) on a cluster": -1.86, "HSE06-D3(BJ)": -1.91, "rev-vdW-DF2": -1.83, "RPBE": -1.31, "ωB97M-V": -1.86}, "agreement": "The slab's 4 methods with dispersion agree on the sign, and span 0.23 eV, or 11% of r²SCAN+rVV10's value. RPBE, without dispersion, has the same sign as r²SCAN+rVV10.", "zero_point_term_to_add_eV": {"r²SCAN+rVV10": 0.19}}, {"quantity": "desorption energy of what leaves", "definition": "The energy of the products apart less that of the path's end. It includes the surface's relaxation afterwards, and no barrier to it was searched for.", "eV": {"r²SCAN+rVV10": 1.26, "CCSD(T) on a cluster": 1.15, "HSE06-D3(BJ)": 1.2, "rev-vdW-DF2": 1.12, "RPBE": 0.43, "ωB97M-V": 1.17}, "agreement": "The slab's 4 methods with dispersion agree on the sign, and span 0.14 eV, or 11% of r²SCAN+rVV10's value. RPBE, without dispersion, has the same sign as r²SCAN+rVV10.", "zero_point_term_to_add_eV": {"r²SCAN+rVV10": -0.17}}], "rate_constants": {"about": "log₁₀ of rates in s⁻¹ over one saddle at one site, by harmonic transition-state theory. Each takes its method's energies, and r²SCAN+rVV10's quantum vibrations of the atoms that the zero-point terms cover, with those under 50 cm⁻¹ raised to that. The spread is that of the methods with dispersion. It isn't the whole error, since tunnelling, other paths, anharmonic motion and the other atoms' entropy are left out. None is given where a barrier is too low for the theory, or from a molecule that the method binds by under 3kT. They haven't been checked against measurements, and aren't rates of growth or etching.", "tables": [{"of": "From the adsorbed complex over the saddle. The molecule can desorb instead, so this doesn't rank gases by how readily they react.", "rates": [{"celsius": 100, "log10_per_second": {"r²SCAN+rVV10": -2.8, "CCSD(T) on a cluster": -6.0, "HSE06-D3(BJ)": -4.0, "rev-vdW-DF2": -2.7, "RPBE": -2.2, "ωB97M-V": -5.3}, "spread_in_decades": 3.3}, {"celsius": 200, "log10_per_second": {"r²SCAN+rVV10": 0.5, "CCSD(T) on a cluster": -2.0, "HSE06-D3(BJ)": -0.4, "rev-vdW-DF2": 0.6, "RPBE": 1.0, "ωB97M-V": -1.4}, "spread_in_decades": 2.6}, {"celsius": 300, "log10_per_second": {"r²SCAN+rVV10": 2.7, "CCSD(T) on a cluster": 0.6, "HSE06-D3(BJ)": 1.9, "rev-vdW-DF2": 2.7, "RPBE": 3.0, "ωB97M-V": 1.1}, "spread_in_decades": 2.1}, {"celsius": 400, "log10_per_second": {"r²SCAN+rVV10": 4.2, "CCSD(T) on a cluster": 2.4, "HSE06-D3(BJ)": 3.5, "rev-vdW-DF2": 4.3, "RPBE": 4.5, "ωB97M-V": 2.8}, "spread_in_decades": 1.9}]}, {"of": "Backwards from the path's end over the saddle. The molecule can desorb instead, so this doesn't rank gases by how readily they react.", "rates": [{"celsius": 100, "log10_per_second": {"r²SCAN+rVV10": -11.4, "CCSD(T) on a cluster": -14.2, "HSE06-D3(BJ)": -11.3, "rev-vdW-DF2": -9.9, "RPBE": -10.0, "ωB97M-V": -13.3}, "spread_in_decades": 4.3}, {"celsius": 200, "log10_per_second": {"r²SCAN+rVV10": -6.6, "CCSD(T) on a cluster": -8.8, "HSE06-D3(BJ)": -6.5, "rev-vdW-DF2": -5.4, "RPBE": -5.5, "ωB97M-V": -8.0}, "spread_in_decades": 3.4}, {"celsius": 300, "log10_per_second": {"r²SCAN+rVV10": -3.4, "CCSD(T) on a cluster": -5.3, "HSE06-D3(BJ)": -3.3, "rev-vdW-DF2": -2.5, "RPBE": -2.5, "ωB97M-V": -4.6}, "spread_in_decades": 2.8}, {"celsius": 400, "log10_per_second": {"r²SCAN+rVV10": -1.2, "CCSD(T) on a cluster": -2.8, "HSE06-D3(BJ)": -1.1, "rev-vdW-DF2": -0.4, "RPBE": -0.5, "ωB97M-V": -2.2}, "spread_in_decades": 2.4}]}]}, "states": {"about": "All of these are r²SCAN+rVV10's, unless a key names another method. An atom's number is its place in the cell, and a bonded neighbour is any atom within about 1.3 times the sum of the covalent radii, which at a saddle can be a mere contact. Energies count from the surface before the step, with any arriving gas far away. An imaginary wavenumber is from DFT's curvature along a direction that the optimiser's model gave, so its size is a lower limit. Stiff vibrations are the harmonic ones above 1300 cm⁻¹, of the atoms around the reacting bonds alone. A slab's gap and edges are those of the whole thin slab at its k-points, surface states and underside included, so they aren't the material's own. Where a molecule has no bound empty level, its LUMO is a state of its box. The dipole is the whole cell's, and is positive where its positive end is on top.", "in_order": [{"state": "the surface before the step", "is": "a minimum", "lengths_Å": {"In112–C117": 2.14}, "bonded_neighbours_Å": {"In112": "O98 2.12, O104 2.43, C117 2.14, C113 2.14", "C117": "H120 1.09, H118 1.09, H119 1.09, In112 2.14"}, "bader_charges_e": {"In112": 1.44, "C117": -0.37}, "gap_eV": {"r²SCAN+rVV10": 5.18, "HSE06-D3(BJ)": 5.9}, "band_edges_from_the_vacuum_eV": {"r²SCAN+rVV10": {"highest_filled": -6.58, "lowest_empty": -1.4}, "HSE06-D3(BJ)": {"highest_filled": -7.12, "lowest_empty": -1.22}}, "dipole_e_Å": 0.18}, {"state": "the first arriving gas", "is": "a molecule of H₂O", "lengths_Å": {"O121–H122": 0.96}, "stiff_vibrations_per_cm": [1642, 3811, 3913], "bonded_neighbours_Å": {"O121": "H122 0.96, H123 0.96", "H122": "O121 0.96"}, "bader_charges_e": {"O121": -1.13, "H122": 0.57}, "homo_lumo_gap_eV": {"r²SCAN+rVV10": 7.22, "HSE06-D3(BJ)": 7.97}}, {"state": "the second arriving gas", "is": "a molecule of H₂O", "lengths_Å": {"O124–H125": 0.96}, "stiff_vibrations_per_cm": [1642, 3811, 3913], "bonded_neighbours_Å": {"O124": "H125 0.96, H126 0.96", "H125": "O124 0.96"}, "bader_charges_e": {"O124": -1.13, "H125": 0.57}, "homo_lumo_gap_eV": {"r²SCAN+rVV10": 7.22, "HSE06-D3(BJ)": 7.97}}, {"state": "the adsorbed complex", "is": "a minimum off the path, the lowest that was found with the gas whole, which may lie at another site", "energy_eV": -1.56, "lengths_Å": {"H122–O124": 4.91, "O124–H125": 0.97, "O121–H122": 0.97, "O121–In112": 2.29, "O124–H101": 1.54}, "bonded_neighbours_Å": {"H101": "O97 1.01", "In112": "C117 2.14, C113 2.14, O98 2.14, O121 2.29", "O121": "H122 0.97, H123 0.99, In112 2.29", "H122": "O121 0.97", "O124": "H125 0.97, H126 0.97", "H125": "O124 0.97"}, "bader_charges_e": {"H101": 0.67, "In112": 1.45, "O121": -1.25, "H122": 0.62, "O124": -1.22, "H125": 0.62, "sum over the atoms from the gas": 0.05}, "gap_eV": {"r²SCAN+rVV10": 5.12, "HSE06-D3(BJ)": 5.85}, "dipole_e_Å": 0.02, "other_bonds_since_the_reactants": "O104–In112 parted"}, {"state": "the path's start", "is": "a minimum", "energy_eV": -1.26, "lengths_Å": {"H122–O124": 1.57, "H125–C117": 3.18, "In112–O121": 2.31, "O124–H125": 0.97, "O121–H122": 1.01, "In112–C117": 2.15}, "bonded_neighbours_Å": {"In112": "O98 2.10, O121 2.31, C113 2.14, C117 2.15", "C117": "H119 1.09, H120 1.09, H118 1.09, In112 2.15", "O121": "H123 0.96, H122 1.01, In112 2.31", "H122": "O121 1.01", "O124": "H125 0.97, H126 0.98", "H125": "O124 0.97"}, "bader_charges_e": {"In112": 1.45, "C117": -0.38, "O121": -1.23, "H122": 0.66, "O124": -1.21, "H125": 0.61, "sum over the atoms from the gas": 0.05}, "gap_eV": {"r²SCAN+rVV10": 5.22, "HSE06-D3(BJ)": 5.89}, "dipole_e_Å": 0.38, "other_bonds_since_the_reactants": "O104–In112 parted"}, {"state": "the saddle", "is": "a saddle", "energy_eV": -0.22, "lengths_Å": {"H122–O124": 1.01, "H125–C117": 1.44, "In112–O121": 2.1, "O124–H125": 1.23, "O121–H122": 1.58, "In112–C117": 2.32}, "angles_deg": {"H125–O124–H122": 100, "O121–H122–O124": 152, "O124–H125–C117": 168, "In112–C117–H125": 75, "H122–O121–In112": 97, "C117–In112–O121": 107}, "imaginary_wavenumber_per_cm": 1046, "bonded_neighbours_Å": {"In112": "O98 2.05, O121 2.10, C113 2.14, C117 2.32", "C117": "H118 1.09, H120 1.10, H119 1.10, In112 2.32", "O121": "H123 0.96, In112 2.10", "H122": "O124 1.01", "O124": "H126 0.99, H122 1.01, H125 1.23", "H125": "O124 1.23"}, "bader_charges_e": {"In112": 1.6, "C117": -0.5, "O121": -1.24, "H122": 0.65, "O124": -1.23, "H125": 0.49}, "gap_eV": {"r²SCAN+rVV10": 5.53, "HSE06-D3(BJ)": 6.26}, "dipole_e_Å": 0.49, "other_bonds_since_the_reactants": "O104–In112 parted"}, {"state": "the path's end", "is": "a minimum", "energy_eV": -2.06, "lengths_Å": {"H122–O124": 1.0, "H125–C117": 1.09, "In112–O121": 2.1, "O124–H125": 3.78, "O121–H122": 2.88, "In112–C117": 3.73}, "bonded_neighbours_Å": {"In112": "O98 1.99, O121 2.10, O124 2.23, C113 2.13", "C117": "H119 1.09, H120 1.09, H118 1.09, H125 1.09", "O121": "H123 0.96, In112 2.10", "H122": "O124 1.00", "O124": "H126 0.97, H122 1.00, In112 2.23", "H125": "C117 1.09"}, "bader_charges_e": {"In112": 1.7, "C117": 0.0, "O121": -1.23, "H122": 0.65, "O124": -1.26, "H125": -0.02}, "gap_eV": {"r²SCAN+rVV10": 5.68, "HSE06-D3(BJ)": 6.57}, "dipole_e_Å": 0.55, "other_bonds_since_the_reactants": "In112–O124 formed, and O104–In112 parted"}, {"state": "the surface after the step", "is": "a minimum", "lengths_Å": {"In112–O121": 2.06}, "stiff_vibrations_per_cm": [1449, 1460, 3058, 3154, 3155, 3637, 3849], "bonded_neighbours_Å": {"In112": "O98 2.01, O121 2.06, O104 2.37, C113 2.12", "O121": "H123 0.96, In112 2.06"}, "bader_charges_e": {"In112": 1.65, "O121": -1.23}, "gap_eV": {"r²SCAN+rVV10": 5.52, "HSE06-D3(BJ)": 6.38}, "band_edges_from_the_vacuum_eV": {"r²SCAN+rVV10": {"highest_filled": -7.02, "lowest_empty": -1.5}, "HSE06-D3(BJ)": {"highest_filled": -7.73, "lowest_empty": -1.35}}, "dipole_e_Å": 0.52}, {"state": "the first leaving gas", "is": "a molecule of CH₄", "lengths_Å": {"H125–C117": 1.09}, "bonded_neighbours_Å": {"C117": "H120 1.09, H125 1.09, H119 1.09, H118 1.09", "H125": "C117 1.09"}, "bader_charges_e": {"C117": 0.02, "H125": 0.0}, "homo_lumo_gap_eV": {"r²SCAN+rVV10": 9.74, "HSE06-D3(BJ)": 10.18}}, {"state": "the second leaving gas", "is": "a molecule of H₂O", "lengths_Å": {"H122–O124": 0.96}, "stiff_vibrations_per_cm": [1642, 3810, 3912], "bonded_neighbours_Å": {"H122": "O124 0.96", "O124": "H126 0.96, H122 0.96"}, "bader_charges_e": {"H122": 0.57, "O124": -1.13}, "homo_lumo_gap_eV": {"r²SCAN+rVV10": 7.22, "HSE06-D3(BJ)": 7.97}}]}, "structures": {"about": "Positions in Å of the reacting groups and the atoms that hold them, with the vacuum along +z. The slab is periodic in its plane, so two bonded atoms may be printed a cell apart. The minima and saddles are r²SCAN+rVV10's.", "the path's start": "O98 1.24 11.53 13.73; In112 0.65 10.92 15.65; C113 0.84 12.67 16.87; C117 -0.44 9.09 15.42; H118 -0.22 8.40 16.24; H119 -1.51 9.28 15.41; H120 -0.16 8.63 14.47; O121 2.80 10.12 15.87; H122 2.79 9.12 15.69; H123 3.26 10.25 16.71; O124 2.79 7.58 15.39; H125 2.09 7.25 14.82; H126 3.62 7.52 14.88", "the saddle": "O98 1.23 11.52 13.73; In112 1.06 11.04 15.72; C113 -0.48 12.08 16.78; C117 0.80 8.73 15.67; H118 0.37 8.53 16.65; H119 -0.02 8.93 14.96; H120 1.18 7.77 15.30; O121 3.08 11.41 16.16; H122 3.58 9.92 16.03; H123 3.26 11.93 16.95; O124 3.43 8.94 15.84; H125 2.22 8.94 15.67; H126 3.98 8.66 15.07", "the path's end": "O98 1.12 11.18 13.85; In112 1.78 11.10 15.73; C113 0.94 10.60 17.62; C117 -0.74 8.38 15.32; H118 -1.10 9.10 16.05; H119 -0.79 8.82 14.32; H120 -1.35 7.49 15.35; O121 2.79 12.93 15.53; H122 4.25 10.51 14.96; H123 3.01 13.36 16.36; O124 3.62 9.89 15.42; H125 0.29 8.10 15.54; H126 3.71 9.06 14.93"}, "run_times": ["search for the lowest product with the learned potential PET-MAD and D3(BJ), 2 runs (125 to 126 atoms): 368 to 573 s each on 16 vCPUs (AMD EPYC, Intel Xeon).", "first guesses at the step's saddles with the learned potential PET-MAD and D3(BJ), 2 runs (125 to 126 atoms): 369 to 599 s each on 16 vCPUs (AMD EPYC, Intel Xeon).", "relaxations with a learned potential, and not DFT, 3 runs (118 to 126 atoms): 30 to 81 s each on one shared H100.", "checks of the proposed structures with the learned potential PET-MAD and D3(BJ), 3 runs (125 to 126 atoms): 36 to 327 s each on 8 vCPUs (Intel Xeon).", "r²SCAN+rVV10 relaxation in our DFT code, with the learned potential PET-MAD choosing the steps, 15 runs (112 to 126 atoms): 32 to 470 s each on 16 vCPUs (AMD EPYC, AMD EPYC 9755, Intel Xeon, Intel Xeon 6975P-C).", "r²SCAN+rVV10 single point in our DFT code, with a search for lower electronic states, 18 runs (112 to 126 atoms): 43 to 217 s each on 16 vCPUs (AMD EPYC, AMD EPYC 9755, Intel Xeon).", "r²SCAN+rVV10 relaxation of a molecule in our DFT code, with the learned potential PET-MAD choosing the steps, 5 runs (3 to 13 atoms): 12 to 50 s each on 8 vCPUs (AMD EPYC, Intel Xeon).", "r²SCAN+rVV10 single point of a molecule in our DFT code, with a search for lower electronic states, 5 runs (3 to 13 atoms): 15 to 53 s each on 8 vCPUs (AMD EPYC, Intel Xeon).", "search for the step's paths with the learned potential PET-MAD and D3(BJ) (126 atoms): 7,891 s on 16 vCPUs (AMD EPYC).", "searches for saddles and their ends with a learned potential, and not DFT, 3 runs (126 atoms): 45 to 245 s each on one shared H100.", "turning groups about their bonds, with no energies: 2 s on 4 vCPUs (Intel Xeon).", "r²SCAN+rVV10 search for saddles and their ends in our DFT code, with the learned potential PET-MAD choosing the steps (126 atoms): 2,311 s on 16 vCPUs (Intel Xeon).", "rev-vdW-DF2 single point in our DFT code, with a search for lower electronic states, 2 runs (118 to 120 atoms): 33 to 88 s each on 16 vCPUs (AMD EPYC, Intel Xeon).", "RPBE single point in our DFT code, with a search for lower electronic states, 2 runs (118 to 120 atoms): 34 to 42 s each on 16 vCPUs (AMD EPYC, Intel Xeon).", "HSE06-D3(BJ) single point in our DFT code, with a search for lower electronic states (118 atoms): 18 s on one H100.", "ωB97M-V single point in our DFT code, with a search for lower electronic states (118 atoms): 27 s on one H100.", "rev-vdW-DF2 single point of a molecule in our DFT code, with a search for lower electronic states, 3 runs (3 to 5 atoms): 11 to 39 s each on 8 vCPUs (AMD EPYC, Intel Xeon).", "RPBE single point of a molecule in our DFT code, with a search for lower electronic states, 3 runs (3 to 5 atoms): 6 to 31 s each on 8 vCPUs (AMD EPYC, Intel Xeon).", "HSE06-D3(BJ) single point of a molecule in our DFT code, with a search for lower electronic states, 3 runs (3 to 5 atoms): 12 to 36 s each on 8 vCPUs (AMD EPYC, Intel Xeon).", "ωB97M-V single point of a molecule in our DFT code, with a search for lower electronic states, 3 runs (3 to 5 atoms): 34 to 85 s each on 8 vCPUs (AMD EPYC).", "HSE06-D3(BJ) single point in our DFT code, with a search for lower electronic states (120 atoms): 17 s on one H200.", "ωB97M-V single point in our DFT code, with a search for lower electronic states (120 atoms): 31 s on one H200.", "rev-vdW-DF2 single points on 5 structures in our DFT code, with a search for lower electronic states (126 atoms): 370 s on 16 vCPUs (AMD EPYC 9755).", "RPBE single points on 5 structures in our DFT code, with a search for lower electronic states (126 atoms): 240 s on 16 vCPUs (AMD EPYC 9755).", "HSE06-D3(BJ) single points on 5 structures in our DFT code, with a search for lower electronic states (126 atoms): 83 s on one H100.", "ωB97M-V single points on 5 structures in our DFT code, with a search for lower electronic states (126 atoms): 132 s on one H100.", "r²SCAN+rVV10 force constants by finite differences in our DFT code, 6 runs (118 to 126 atoms): 1,360 to 2,122 s each on 16 vCPUs (AMD EPYC, AMD EPYC 9755, Intel Xeon).", "r²SCAN+rVV10 force constants by finite differences in our DFT code, 3 runs (3 to 5 atoms): 35 to 137 s each on 8 vCPUs (AMD EPYC, Intel Xeon).", "search for paths from the adsorbed complex with the learned potential PET-MAD and D3(BJ) (126 atoms): 3,867 s on 8 vCPUs (AMD EPYC 9755).", "r²SCAN+rVV10 search for a saddle in our DFT code, with the learned potential PET-MAD choosing the steps, 2 runs (126 atoms): 178 to 180 s each on 16 vCPUs (AMD EPYC 9755).", "single points of a molecule or a capped cluster in HSE06-D3(BJ), ωB97M-V, r²SCAN+rVV10, in a triple-zeta basis, in our DFT code, 9 runs (3 to 23 atoms): 4 to 25 s each on 8 vCPUs (AMD EPYC, AMD EPYC 9755, Intel Xeon).", "CCSD(T) of a molecule or a capped cluster in a triple-zeta basis, with MP2 in a quadruple-zeta one, in our DFT code, 6 runs (15 to 23 atoms): 67 to 303 s each on 16 vCPUs (AMD EPYC, AMD EPYC 9755, Intel Xeon).", "CCSD(T) of a molecule or a capped cluster in a triple-zeta basis, with MP2 in a quadruple-zeta one, in our DFT code, 3 runs (3 to 5 atoms): 4 to 5 s each on 8 vCPUs (AMD EPYC, Intel Xeon)."]}